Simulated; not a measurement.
{"formula": "LaFe4Sb12", "space_group": "Im-3", "property": "relaxed structure and ground state", "method": {"name": "vdW-DF-cx", "program": "VASP 6.6.1", "in_general": "The crystal is relaxed with density functional theory in VASP, a plane-wave PAW code, using vdW-DF-cx, a nonlocal van der Waals functional, with spin. DFT starts from a learned potential's guess (PET-MAD or PET-OMat) where that lies near the starting structure, and from the starting structure too where the guess goes far. A few collinear magnetic orders are tried wherever a moment survives, and the relaxation keeps the starting symmetry unless such an order lowers it. All this is at 0 K, for perfectly ordered crystals, without zero-point energy, spin–orbit coupling or a Hubbard U. VASP gives the energies, forces and stresses, and our own optimiser moves the atoms and the cell, with the stress corrected for the finite cutoff.", "caveats": ["This functional's exchange is a GGA's, which makes a magnetic insulator's gap far too narrow, or closes it. In our test rev-vdW-DF2 gave NiCl₂ 1.0 eV, where HSE06 gave 4.2."]}, "notes": ["This functional's exchange is a GGA's, which makes a magnetic insulator's gap far too narrow, or closes it. In our test rev-vdW-DF2 gave NiCl₂ 1.0 eV, where HSE06 gave 4.2."], "values": {"volume_Å3_per_atom": 22.03, "density_g_per_cm3": 8.09, "formation_energy_eV_per_atom": -0.262, "band_gap_eV": 0.0, "magnetic_order": "ferromagnetic", "net_spin_moment_μB_per_formula_unit": 0.91, "largest_atomic_spin_moment_μB": 0.27}, "structure": {"cell": {"a": 9.082}, "sites": [["La", "2a", 0, 0, 0], ["Fe", "8c", 0.25, 0.25, 0.25], ["Sb", "24g", 0, 0.163, 0.3354]], "relaxed_in": "vdW-DF-cx", "starting_structure": "a calculated one from the Materials Project", "before_relaxation": {"space_group": "Im-3", "cell": {"a": 9.139}, "sites": [["La", "2a", 0, 0, 0], ["Fe", "8c", 0.25, 0.25, 0.25], ["Sb", "24g", 0, 0.1626, 0.3357]]}}, "notes_on_the_results": {"notes": ["Relaxed LaFe₄Sb₁₂: space group Im-3, 17 atoms in the primitive cell, 22.03 Å³ per atom, 8.09 g/cm³", "Neighbours: La has 12 Sb at 3.39 Å [distorted icosahedron]. Fe has 6 Sb at 2.53 Å [octahedron, angles 85 to 95°]. Sb has 2 Fe at 2.53 Å (128° apart), 2 Sb at 2.96 and 2.99 Å and 1 La at 3.39 Å. The shortest La–Fe distance is 3.93 Å.", "Formation energy: −0.262 eV per atom, from double hcp La (space group P6_3/mmc), ferromagnetic bcc Fe (space group Im-3m) and rhombohedral Sb (space group R-3m).", "Magnetism: undecided, since the lowest states are too close to rank with confidence. The results here are for one of them, which is ferromagnetic, with a net moment of 0.91 μB per formula unit (μ₀M = 0.028 T). The moments within atomic spheres, whose radii are about 0.4 of each atom's shortest bond and so grow with it, are La −0.04, Fe 0.27 μB. DFT often gives a metal weak moments that the real one lacks, so these may not be real.", "This is the lowest state found from ten collinear starts. On the structure relaxed from parallel spins, rougher runs with fewer k-points give the states these energies in meV per Fe, by the share of Fe–Fe pairs that are opposed: parallel, 0; 1/3 at 4.54 Å, +3.2; no moments, +4.3.", "Band gap (vdW-DF-cx): none, so it is a metal. Its Fermi level lies about 0.3 eV below a gap of about 0.5 eV, with 1 hole between them for every 17 atoms. The spin polarisation at the Fermi level, averaged over about 0.1 eV, is 84%, in favour of the minority spin."]}, "run_times": {"this_calculation": ["VASP, vdW-DF-cx single point, 14 runs: from 91 s (17 atoms, 4×4×4 k-mesh, light settings) to 2.6 h (34 atoms, 32 k-points, spin-polarised, light settings) on 32 vCPUs, summing to 8.1 h.", "The learned potential PET-OMat, finite-difference Hessian to precondition DFT's relaxation, 3 runs: from 7 s (17 atoms) to 11 s (34 atoms) on 4 vCPUs (AMD EPYC), summing to 25 s.", "VASP, vdW-DF-cx relaxation, 2 runs (17 atoms, 4×4×4 k-mesh, spin-polarised): 15 min (7 steps) and 29 min (8 steps) on 32 vCPUs (AMD EPYC).", "VASP, vdW-DF-cx relaxation, unfinished (34 atoms, 32 k-points, spin-polarised): 10 h on 32 vCPUs (AMD EPYC).", "VASP, vdW-DF-cx single point with band energies (17 atoms, 5×5×5 k-mesh, bands at 40 k-points, spin-polarised): 13 min on 32 vCPUs (AMD EPYC).", "Together these used 609 vCPU-hours."]}}